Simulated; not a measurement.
{"material": "amorphous La₀.₇B₀.₃O₁.₅ on Si", "family": "amorphous insulators on silicon, germanium and other cubic channels", "design": {"channel": "Si", "host": "La", "guest": "B", "share": 0.3, "nitrogen": 0}, "what": "one periodic stack of amorphous La₀.₇B₀.₃O₁.₅ and Si(001), with two interfaces", "formula": "La31B13O82Si88", "method": "A stack is periodic, with two abrupt interfaces on Si(001), and has no native oxide, interlayer, hydrogen or fixed charge. The insulator has just enough extra anions to take the electrons of the faces' cut bonds. The insulator was melted and quenched between the faces by the learned potential PET-MAD, with every mass set to 25 u, under restraints that keep the channel whole, its back bonds free of anions, the anions apart and the film unpolarised. Then r²SCAN relaxed it for up to about eight steps at one k-point, with the channel's inner planes held, and lined up the two sides by the potentials at their atoms. The insulator's edges are medians over 6 cells of the glass alone, which PET-MAD quenched and r²SCAN relaxed. They are from PBE0 with 1/ε∞ of exact exchange, in one snapshot of PET-MAD's zero-point and 300 K vibrations. The channel's edges are HSE06's at r²SCAN's lattice, with the valence edge raised as spin–orbit coupling raises r²SCAN's. The code is our DFT code, but for the channel's lattice and spin–orbit shift and the glass's ε∞, which are VASP's.", "check_against_measurements": {"summary": "This method failed its check, against internal photoemission from one group on 12 channels and photoemission from seven groups on silicon. Between channels, a change in the insulator's conduction edge over the channel's valence edge was 0.68 eV off (root mean square), where 0.5 was allowed and predicting no change gives 0.70. A change of insulator was 0.69 eV off for electrons, against 0.64, and 0.87 for holes, against 0.92. Without silica, both were about twice as far off as predicting no change. Against internal photoemission, the conduction edges of insulators other than silica lay 0.5 eV too low on silicon, on average, and 0.5 eV too high on germanium. Barriers for holes were 0.7 eV too high on average, and Al₂O₃'s and HfO₂'s on silicon 0.9 to 2.3 eV too high. Nine of the alloy channels weren't compared, SiGe among them. The channel's gap, which the barrier for electrons subtracts, is unchecked, as are the density, the permittivity and the bonds.", "properties": {}}, "caveats": ["The potential feels no long-range field, and it sets where the ions near the interface end up, and so the interface's dipole. Melting eight pairs again in r²SCAN moved their mean barriers by up to 0.7 eV, and the standard errors leave that out.", "A stack has a gap if r²SCAN gives it over 0.3 eV at its one k-point. The others are averaged in, and the mean is unsound if they are the majority.", "By our own rule, a cell is partly crystallised if its cations' strongest Bragg peak is over half a perfect crystal's. Glassy ones have 0.15 to 0.4 of it, and some lie between.", "The hybrid's gaps of these glasses can miss those of real films by about 2 eV either way. Silica's is 9.9 eV against a measured 8.9 (Afanas'ev and Stesmans, 2000)."], "against_photoemission": "This very pair wasn't compared. In the check's AlLaO₃ on Si, the insulator's conduction edge over the channel's valence edge is within 0.1 eV of one group's measured value, and the barrier for holes is 0.36 eV above what follows from that group's gap of the insulator. In the check's LaLuO₃ on Si, the insulator's conduction edge over the channel's valence edge is 0.12 eV below one group's measured value, and the barrier for holes is 0.21 eV above what follows from that group's gap of the insulator. In the check's LaScO₃ on Si, the insulator's conduction edge over the channel's valence edge is 0.18 eV below one group's measured value, and the barrier for holes is within 0.1 eV of what follows from that group's gap of the insulator. This design may miss by another amount.", "this_stack": {"electron_barrier_ev": 2.092, "hole_barrier_ev": 2.792, "r2scan_gap_at_one_k_point_ev": 1.169}, "mean_of_all_stacks": {"electron_barrier_ev": 2.411, "hole_barrier_ev": 2.474, "percent_with_a_gap": 70.0}, "partly_crystallised": false, "strongest_bragg_peak_of_the_cations": 0.256, "mean_atom_of_the_channel_faces": {"bonds_to_insulator_anions": 2.0, "bonds_to_insulator_cations": 0.0, "bonds_along_the_face": 0.0, "share_with_under_four_bonds": 0.0}, "largest_force_left_ev_angstrom": 0.246, "quench_ps": 14.1, "structure_from_learned_potential": {"lattice_angstrom": [[10.88, 0.0, 0.0], [0.0, 10.88, 0.0], [0.0, 0.0, 31.536]], "sites_fractional": [["Si", 0.013, 0.0296, 0.4291], ["Si", 0.2336, 0.2253, 0.4361], ["Si", 0.0196, 0.5087, 0.4333], ["Si", 0.2075, 0.7419, 0.4301], ["Si", 0.5266, 0.0149, 0.4316], ["Si", 0.7176, 0.2451, 0.431], ["Si", 0.5072, 0.5194, 0.4322], ["Si", 0.7403, 0.7128, 0.4347], ["Si", 0.1331, 0.3719, 0.3905], ["Si", 0.3748, 0.1187, 0.3915], ["Si", 0.1128, 0.8823, 0.3858], ["Si", 0.3663, 0.6341, 0.3913], ["Si", 0.6104, 0.3788, 0.3873], ["Si", 0.869, 0.1386, 0.3886], ["Si", 0.6361, 0.8686, 0.3919], ["Si", 0.8754, 0.6118, 0.3886], ["Si", 0.002, 0.2551, 0.3456], ["Si", 0.251, 0.9991, 0.3454], ["Si", 0.9931, 0.7467, 0.3449], ["Si", 0.2521, 0.5007, 0.3463], ["Si", 0.4927, 0.2462, 0.3455], ["Si", 0.7525, 0.9998, 0.3464], ["Si", 0.5005, 0.7525, 0.3473], ["Si", 0.7467, 0.4954, 0.3448], ["Si", 0.125, 0.125, 0.3019], ["Si", 0.375, 0.375, 0.3019], ["Si", 0.125, 0.625, 0.3019], ["Si", 0.375, 0.875, 0.3019], ["Si", 0.625, 0.125, 0.3019], ["Si", 0.875, 0.375, 0.3019], ["Si", 0.625, 0.625, 0.3019], ["Si", 0.875, 0.875, 0.3019], ["Si", 0.0, 0.0, 0.2587], ["Si", 0.25, 0.25, 0.2587], ["Si", 0.0, 0.5, 0.2587], ["Si", 0.25, 0.75, 0.2587], ["Si", 0.5, 0.0, 0.2587], ["Si", 0.75, 0.25, 0.2587], ["Si", 0.5, 0.5, 0.2587], ["Si", 0.75, 0.75, 0.2587], ["Si", 0.125, 0.375, 0.2156], ["Si", 0.375, 0.125, 0.2156], ["Si", 0.125, 0.875, 0.2156], ["Si", 0.375, 0.625, 0.2156], ["Si", 0.625, 0.375, 0.2156], ["Si", 0.875, 0.125, 0.2156], ["Si", 0.625, 0.875, 0.2156], ["Si", 0.875, 0.625, 0.2156], ["Si", 0.0, 0.25, 0.1725], ["Si", 0.25, 0.0, 0.1725], ["Si", 0.0, 0.75, 0.1725], ["Si", 0.25, 0.5, 0.1725], ["Si", 0.5, 0.25, 0.1725], ["Si", 0.75, 0.0, 0.1725], ["Si", 0.5, 0.75, 0.1725], ["Si", 0.75, 0.5, 0.1725], ["Si", 0.125, 0.125, 0.1294], ["Si", 0.375, 0.375, 0.1294], ["Si", 0.125, 0.625, 0.1294], ["Si", 0.375, 0.875, 0.1294], ["Si", 0.625, 0.125, 0.1294], ["Si", 0.875, 0.375, 0.1294], ["Si", 0.625, 0.625, 0.1294], ["Si", 0.875, 0.875, 0.1294], ["Si", 0.9943, 0.0023, 0.0856], ["Si", 0.2502, 0.2536, 0.0852], ["Si", 0.9983, 0.4995, 0.0852], ["Si", 0.2537, 0.7484, 0.0872], ["Si", 0.4986, 0.9989, 0.0843], ["Si", 0.7531, 0.2489, 0.0853], ["Si", 0.5004, 0.4972, 0.0853], ["Si", 0.7473, 0.7552, 0.0846], ["Si", 0.1259, 0.3787, 0.0406], ["Si", 0.3766, 0.13, 0.0416], ["Si", 0.1288, 0.8766, 0.0469], ["Si", 0.3745, 0.6234, 0.0424], ["Si", 0.631, 0.3741, 0.0421], ["Si", 0.8704, 0.1253, 0.0386], ["Si", 0.6213, 0.8761, 0.0377], ["Si", 0.8773, 0.6317, 0.0426], ["Si", 0.0229, 0.2329, 0.998], ["Si", 0.2301, 0.0167, 0.003], ["Si", 0.0255, 0.7409, 0.0024], ["Si", 0.2268, 0.528, 0.9977], ["Si", 0.5208, 0.2365, 0.9986], ["Si", 0.7208, 0.0223, 0.9928], ["Si", 0.5148, 0.7231, 0.9971], ["Si", 0.7365, 0.5228, 0.0008], ["O", 0.1066, 0.6166, 0.8741], ["O", 0.475, 0.1416, 0.5665], ["La", 0.1287, 0.3902, 0.9], ["O", 0.0001, 0.4254, 0.5845], ["La", 0.6537, 0.8254, 0.7516], ["O", 0.518, 0.6091, 0.8549], ["O", 0.566, 0.0809, 0.7693], ["B", 0.7248, 0.8472, 0.5496], ["O", 0.1204, 0.6319, 0.9855], ["O", 0.7591, 0.2936, 0.4769], ["La", 0.9634, 0.0045, 0.6074], ["O", 0.648, 0.8073, 0.6698], ["O", 0.8417, 0.4667, 0.7599], ["La", 0.0316, 0.5643, 0.7317], ["La", 0.8567, 0.2676, 0.7206], ["B", 0.1883, 0.7827, 0.801], ["O", 0.8672, 0.0995, 0.8681], ["O", 0.3415, 0.1692, 0.8195], ["O", 0.6739, 0.2733, 0.7787], ["B", 0.7326, 0.9052, 0.669], ["O", 0.1164, 0.1297, 0.4467], ["B", 0.7898, 0.4348, 0.9131], ["O", 0.6227, 0.6158, 0.9863], ["O", 0.0922, 0.2216, 0.8487], ["O", 0.7977, 0.4891, 0.954], ["O", 0.2872, 0.1449, 0.7137], ["O", 0.221, 0.2134, 0.5784], ["La", 0.3905, 0.4971, 0.6969], ["O", 0.8001, 0.7204, 0.4815], ["O", 0.4474, 0.856, 0.5424], ["O", 0.9827, 0.453, 0.4784], ["O", 0.1119, 0.6773, 0.8001], ["O", 0.1531, 0.012, 0.6418], ["O", 0.469, 0.4772, 0.4797], ["La", 0.7978, 0.6521, 0.6462], ["O", 0.1472, 0.0146, 0.8695], ["O", 0.4057, 0.9406, 0.6417], ["O", 0.6938, 0.1204, 0.5792], ["O", 0.2774, 0.7912, 0.8303], ["O", 0.5686, 0.8012, 0.8212], ["La", 0.3371, 0.6523, 0.5201], ["O", 0.2295, 0.1918, 0.905], ["B", 0.6202, 0.1669, 0.7944], ["La", 0.6994, 0.9477, 0.8657], ["O", 0.6292, 0.1219, 0.4448], ["O", 0.0684, 0.3563, 0.7191], ["O", 0.4724, 0.3023, 0.9561], ["B", 0.9313, 0.5283, 0.5749], ["O", 0.8049, 0.513, 0.5783], ["La", 0.5137, 0.4337, 0.8082], ["O", 0.2298, 0.487, 0.545], ["La", 0.8383, 0.28, 0.8371], ["O", 0.8132, 0.6618, 0.7285], ["La", 0.0055, 0.792, 0.5118], ["La", 0.1975, 0.2775, 0.7791], ["O", 0.4753, 0.9596, 0.4769], ["B", 0.113, 0.5836, 0.8324], ["La", 0.289, 0.9985, 0.5791], ["La", 0.9791, 0.018, 0.9267], ["O", 0.8447, 0.8767, 0.6515], ["O", 0.7699, 0.9769, 0.9469], ["B", 0.5905, 0.1881, 0.57], ["O", 0.4542, 0.9676, 0.8771], ["B", 0.5951, 0.7072, 0.8497], ["O", 0.5011, 0.5727, 0.5591], ["La", 0.4401, 0.184, 0.8899], ["O", 0.2947, 0.7244, 0.5894], ["B", 0.6287, 0.4291, 0.668], ["La", 0.0853, 0.3113, 0.5251], ["La", 0.3857, 0.3423, 0.5521], ["La", 0.7927, 0.0887, 0.5089], ["La", 0.6672, 0.5318, 0.5213], ["O", 0.8964, 0.4469, 0.8892], ["O", 0.2656, 0.9535, 0.9588], ["O", 0.4537, 0.7341, 0.9502], ["La", 0.4963, 0.0944, 0.694], ["O", 0.9263, 0.8661, 0.8739], ["O", 0.648, 0.9097, 0.5192], ["O", 0.9402, 0.1976, 0.653], ["O", 0.2282, 0.7997, 0.4769], ["La", 0.2544, 0.8842, 0.6932], ["O", 0.9926, 0.2679, 0.9493], ["B", 0.1631, 0.1403, 0.8725], ["O", 0.6093, 0.3155, 0.5629], ["O", 0.6145, 0.1264, 0.982], ["O", 0.9326, 0.178, 0.5533], ["O", 0.3516, 0.4244, 0.7641], ["O", 0.9467, 0.9708, 0.4703], ["O", 0.8394, 0.8977, 0.5511], ["O", 0.7885, 0.9231, 0.7964], ["O", 0.699, 0.7197, 0.8751], ["O", 0.9432, 0.1809, 0.779], ["O", 0.2751, 0.2734, 0.4823], ["O", 0.7558, 0.4169, 0.6665], ["La", 0.8145, 0.2981, 0.6034], ["O", 0.4037, 0.3901, 0.8707], ["La", 0.162, 0.5804, 0.6168], ["O", 0.2741, 0.4839, 0.9512], ["La", 0.4867, 0.5042, 0.923], ["O", 0.5544, 0.3333, 0.6799], ["O", 0.9808, 0.6409, 0.569], ["O", 0.6214, 0.6176, 0.4448], ["O", 0.6846, 0.753, 0.5732], ["O", 0.1086, 0.6307, 0.4434], ["La", 0.1617, 0.2336, 0.6578], ["B", 0.7616, 0.5632, 0.7511], ["B", 0.5212, 0.9079, 0.5137], ["O", 0.6856, 0.3909, 0.8959], ["O", 0.0971, 0.92, 0.558], ["O", 0.6415, 0.5728, 0.7638], ["O", 0.9915, 0.5974, 0.6638], ["O", 0.2792, 0.4134, 0.6441], ["O", 0.1161, 0.1122, 0.9911], ["O", 0.5811, 0.5459, 0.658], ["La", 0.9058, 0.6844, 0.9013], ["O", 0.1667, 0.8746, 0.7719], ["O", 0.2526, 0.664, 0.6876], ["La", 0.9808, 0.9875, 0.8108], ["O", 0.9785, 0.8062, 0.9589], ["La", 0.3151, 0.8351, 0.9036], ["La", 0.4953, 0.7471, 0.6131], ["La", 0.3864, 0.9721, 0.8015], ["O", 0.6241, 0.1563, 0.8385], ["O", 0.1101, 0.4654, 0.8194], ["O", 0.4384, 0.9042, 0.7319], ["O", 0.7042, 0.0087, 0.6915]]}, "structure_after_r2scan": {"lattice_angstrom": [[10.88, 0.0, 0.0], [0.0, 10.88, 0.0], [0.0, 0.0, 31.536]], "sites_fractional": [["Si", 0.009, 0.0322, 0.4306], ["Si", 0.233, 0.2254, 0.4367], ["Si", 0.0189, 0.5084, 0.4328], ["Si", 0.2069, 0.7411, 0.4312], ["Si", 0.5304, 0.0144, 0.4329], ["Si", 0.7163, 0.2472, 0.43], ["Si", 0.5092, 0.5237, 0.4302], ["Si", 0.7438, 0.7133, 0.4349], ["Si", 0.1343, 0.3716, 0.3907], ["Si", 0.3749, 0.1172, 0.393], ["Si", 0.1107, 0.8832, 0.3874], ["Si", 0.3659, 0.6372, 0.3909], ["Si", 0.6092, 0.3798, 0.3861], ["Si", 0.8685, 0.1401, 0.3885], ["Si", 0.6374, 0.8688, 0.3924], ["Si", 0.8753, 0.6119, 0.3883], ["Si", 0.0028, 0.2557, 0.3455], ["Si", 0.2502, 0.9985, 0.346], ["Si", 0.9942, 0.747, 0.3452], ["Si", 0.2522, 0.5007, 0.3462], ["Si", 0.4915, 0.2441, 0.3455], ["Si", 0.7522, 0.0006, 0.3464], ["Si", 0.5017, 0.7539, 0.3471], ["Si", 0.7473, 0.4958, 0.3443], ["Si", 0.125, 0.125, 0.3019], ["Si", 0.375, 0.375, 0.3019], ["Si", 0.125, 0.625, 0.3019], ["Si", 0.375, 0.875, 0.3019], ["Si", 0.625, 0.125, 0.3019], ["Si", 0.875, 0.375, 0.3019], ["Si", 0.625, 0.625, 0.3019], ["Si", 0.875, 0.875, 0.3019], ["Si", 0.0, 0.0, 0.2587], ["Si", 0.25, 0.25, 0.2587], ["Si", 0.0, 0.5, 0.2587], ["Si", 0.25, 0.75, 0.2587], ["Si", 0.5, 0.0, 0.2587], ["Si", 0.75, 0.25, 0.2587], ["Si", 0.5, 0.5, 0.2587], ["Si", 0.75, 0.75, 0.2587], ["Si", 0.125, 0.375, 0.2156], ["Si", 0.375, 0.125, 0.2156], ["Si", 0.125, 0.875, 0.2156], ["Si", 0.375, 0.625, 0.2156], ["Si", 0.625, 0.375, 0.2156], ["Si", 0.875, 0.125, 0.2156], ["Si", 0.625, 0.875, 0.2156], ["Si", 0.875, 0.625, 0.2156], ["Si", 0.0, 0.25, 0.1725], ["Si", 0.25, 0.0, 0.1725], ["Si", 0.0, 0.75, 0.1725], ["Si", 0.25, 0.5, 0.1725], ["Si", 0.5, 0.25, 0.1725], ["Si", 0.75, 0.0, 0.1725], ["Si", 0.5, 0.75, 0.1725], ["Si", 0.75, 0.5, 0.1725], ["Si", 0.125, 0.125, 0.1294], ["Si", 0.375, 0.375, 0.1294], ["Si", 0.125, 0.625, 0.1294], ["Si", 0.375, 0.875, 0.1294], ["Si", 0.625, 0.125, 0.1294], ["Si", 0.875, 0.375, 0.1294], ["Si", 0.625, 0.625, 0.1294], ["Si", 0.875, 0.875, 0.1294], ["Si", 0.9944, 0.0028, 0.086], ["Si", 0.2518, 0.251, 0.0851], ["Si", 0.9986, 0.4992, 0.0854], ["Si", 0.2533, 0.7481, 0.0877], ["Si", 0.4997, 0.9977, 0.0843], ["Si", 0.7529, 0.2486, 0.0856], ["Si", 0.5009, 0.4966, 0.0858], ["Si", 0.7483, 0.7529, 0.0844], ["Si", 0.1263, 0.3776, 0.0416], ["Si", 0.3759, 0.1252, 0.0409], ["Si", 0.1271, 0.8751, 0.0478], ["Si", 0.3738, 0.6218, 0.0435], ["Si", 0.6296, 0.3726, 0.0422], ["Si", 0.8714, 0.1261, 0.039], ["Si", 0.6242, 0.8758, 0.0378], ["Si", 0.8767, 0.6281, 0.0417], ["Si", 0.0228, 0.2344, 0.9986], ["Si", 0.2253, 0.0123, 0.0023], ["Si", 0.0257, 0.7399, 0.0029], ["Si", 0.2262, 0.5261, 0.9989], ["Si", 0.5219, 0.2318, 0.9994], ["Si", 0.7262, 0.022, 0.9932], ["Si", 0.5138, 0.7224, 0.9991], ["Si", 0.7341, 0.5193, 0.9996], ["O", 0.1048, 0.6117, 0.873], ["O", 0.4813, 0.1409, 0.588], ["La", 0.1325, 0.3874, 0.8993], ["O", 0.0029, 0.4344, 0.5873], ["La", 0.6606, 0.8041, 0.7571], ["O", 0.512, 0.6144, 0.8613], ["O", 0.5766, 0.0636, 0.7682], ["B", 0.7295, 0.8606, 0.5585], ["O", 0.1224, 0.632, 0.9865], ["O", 0.7524, 0.3019, 0.4762], ["La", 0.9778, 0.0191, 0.6073], ["O", 0.6696, 0.8517, 0.6814], ["O", 0.8467, 0.4528, 0.7637], ["La", 0.0316, 0.5531, 0.7342], ["La", 0.8261, 0.2471, 0.7169], ["B", 0.1875, 0.7804, 0.8], ["O", 0.8728, 0.0998, 0.8651], ["O", 0.3443, 0.1615, 0.8189], ["O", 0.6689, 0.265, 0.7786], ["B", 0.7586, 0.9426, 0.6753], ["O", 0.1143, 0.1316, 0.4466], ["B", 0.7828, 0.4342, 0.9091], ["O", 0.6206, 0.6153, 0.9878], ["O", 0.0956, 0.2247, 0.8439], ["O", 0.781, 0.485, 0.9509], ["O", 0.3357, 0.1956, 0.7069], ["O", 0.2158, 0.1996, 0.5797], ["La", 0.4154, 0.4484, 0.6943], ["O", 0.8074, 0.725, 0.4808], ["O", 0.4538, 0.8435, 0.5423], ["O", 0.9819, 0.4531, 0.4783], ["O", 0.1096, 0.6762, 0.7991], ["O", 0.1666, 0.0032, 0.6463], ["O", 0.4698, 0.4779, 0.4773], ["La", 0.8273, 0.686, 0.6493], ["O", 0.1443, 0.0151, 0.864], ["O", 0.4088, 0.9096, 0.6433], ["O", 0.7037, 0.1167, 0.5868], ["O", 0.2751, 0.7889, 0.8297], ["O", 0.5653, 0.8008, 0.8251], ["La", 0.3477, 0.6426, 0.5192], ["O", 0.2228, 0.1862, 0.9027], ["B", 0.6185, 0.1558, 0.7938], ["La", 0.7058, 0.9488, 0.8671], ["O", 0.6315, 0.1237, 0.4455], ["O", 0.1256, 0.3788, 0.7145], ["O", 0.4731, 0.2956, 0.9563], ["B", 0.9329, 0.5361, 0.5762], ["O", 0.8078, 0.5174, 0.5736], ["La", 0.5291, 0.4337, 0.8152], ["O", 0.2338, 0.4825, 0.5468], ["La", 0.8484, 0.2805, 0.8323], ["O", 0.8209, 0.6511, 0.7321], ["La", 0.0046, 0.7951, 0.5137], ["La", 0.2229, 0.2884, 0.7774], ["O", 0.4881, 0.9589, 0.4794], ["B", 0.1134, 0.5817, 0.8311], ["La", 0.2963, 0.9799, 0.5812], ["La", 0.9902, 0.0162, 0.9251], ["O", 0.8697, 0.9039, 0.6596], ["O", 0.7774, 0.9811, 0.9469], ["B", 0.5978, 0.18, 0.5791], ["O", 0.4502, 0.9642, 0.8801], ["B", 0.5922, 0.7091, 0.8545], ["O", 0.5107, 0.5584, 0.5601], ["La", 0.4365, 0.1786, 0.89], ["O", 0.2945, 0.7201, 0.5877], ["B", 0.6772, 0.4559, 0.6706], ["La", 0.0901, 0.3174, 0.5252], ["La", 0.3857, 0.3357, 0.5637], ["La", 0.789, 0.0968, 0.5118], ["La", 0.6682, 0.493, 0.5168], ["O", 0.8943, 0.4439, 0.8883], ["O", 0.2439, 0.9497, 0.9564], ["O", 0.4502, 0.7327, 0.9525], ["La", 0.5033, 0.057, 0.69], ["O", 0.9301, 0.8649, 0.8745], ["O", 0.6541, 0.9138, 0.5257], ["O", 0.9513, 0.2087, 0.6534], ["O", 0.2299, 0.7925, 0.4788], ["La", 0.253, 0.8416, 0.6912], ["O", 0.9979, 0.2714, 0.9496], ["B", 0.1617, 0.1401, 0.8678], ["O", 0.6158, 0.2979, 0.5602], ["O", 0.618, 0.1243, 0.9829], ["O", 0.9296, 0.1907, 0.5535], ["O", 0.3809, 0.4281, 0.7664], ["O", 0.9434, 0.9791, 0.4731], ["O", 0.8467, 0.906, 0.5558], ["O", 0.7928, 0.9083, 0.7979], ["O", 0.6989, 0.7208, 0.8782], ["O", 0.9347, 0.1745, 0.7734], ["O", 0.2718, 0.2731, 0.4831], ["O", 0.8045, 0.4557, 0.6674], ["La", 0.8206, 0.3078, 0.6059], ["O", 0.3974, 0.3885, 0.8729], ["La", 0.1752, 0.5732, 0.6176], ["O", 0.2719, 0.4809, 0.9522], ["La", 0.4852, 0.4997, 0.9264], ["O", 0.6206, 0.3447, 0.6784], ["O", 0.9828, 0.6509, 0.5754], ["O", 0.6263, 0.6164, 0.4449], ["O", 0.691, 0.78, 0.5877], ["O", 0.1069, 0.6306, 0.4431], ["La", 0.1778, 0.23, 0.657], ["B", 0.7739, 0.5557, 0.7573], ["B", 0.53, 0.9025, 0.5162], ["O", 0.6802, 0.3947, 0.8892], ["O", 0.1033, 0.9227, 0.5589], ["O", 0.6618, 0.5755, 0.7761], ["O", 0.0312, 0.6547, 0.671], ["O", 0.3139, 0.3975, 0.6326], ["O", 0.1144, 0.1125, 0.9927], ["O", 0.6114, 0.5637, 0.665], ["La", 0.9057, 0.6833, 0.902], ["O", 0.1671, 0.8689, 0.7696], ["O", 0.3204, 0.6414, 0.6768], ["La", 0.9831, 0.9857, 0.8081], ["O", 0.9795, 0.8049, 0.9593], ["La", 0.3151, 0.8263, 0.9037], ["La", 0.4956, 0.7206, 0.6172], ["La", 0.3924, 0.9647, 0.802], ["O", 0.6165, 0.1473, 0.838], ["O", 0.1143, 0.465, 0.8165], ["O", 0.4258, 0.8955, 0.7321], ["O", 0.7322, 0.061, 0.6873]]}, "definitions": "The barrier for holes is the channel's valence edge less the insulator's, and that for electrons is the insulator's conduction edge less the channel's. By our own rule, the glass's valence edge passes over one filled level for every 20 anions, which in oxides usually puts it 0.2 to 0.7 eV under the highest, and with nitrogen can put it further. Its conduction edge passes over up to as many empty levels that are spread over fewer than ten atoms.", "run_times": ["r²SCAN and HSE06 on the channel's crystal in our DFT code (8 atoms): 26 s on 16 vCPUs (Intel Xeon).", "melt, quench and vibrations of the glass with PET-MAD, 6 runs (100 atoms): 1,218 to 2,133 s each on 4 vCPUs (AMD EPYC, Intel Xeon).", "r²SCAN relaxation of the glass in our DFT code, 6 runs (100 atoms): 133 to 934 s each on 16 vCPUs (AMD EPYC, Intel Xeon).", "levels of the glass in our DFT code, once with HSE06 and twice with dielectric-dependent PBE0, 6 runs (100 atoms): 219 to 405 s each on 16 vCPUs (AMD EPYC, Intel Xeon).", "melt and quench of the insulator on the channel with PET-MAD, 10 runs (214 atoms): 681 to 6,609 s each on 16 vCPUs (AMD EPYC, Intel Xeon).", "r²SCAN relaxation of the stack in our DFT code, 10 runs (214 atoms): 120 to 670 s each on 16 vCPUs (AMD EPYC, Intel Xeon)."]}